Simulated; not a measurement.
{"formula": "YbPO4", "space_group": "I4_1/amd", "property": "a calculation that gave no result", "of": "the optical frequencies, with the atoms that move in each", "method": {"name": "lattice dynamics at Γ, starting from the crystal as relaxed in BEEF-vdW", "program": "VASP 6.6.1", "in_general": "The harmonic frequencies at the zone centre of the primitive cell are calculated in the ground state's own method and magnetic order, for a metal or an insulator. They leave out the longitudinal shift, anharmonicity and the rest of the zone, so they can't show that a crystal is stable. Against 15 or more crystals' measurements, r²SCAN's and HSE06's highest frequency was typically 2 or 3% off, more if soft. Our DFT code gives the force constants, or VASP the forces on displaced atoms, from which our own scripts take them. The scripts impose the crystal's symmetry and the acoustic sum rule, and find the modes."}, "notes": ["Its times may leave out other runs that it had begun."], "structure": {"origin_choice": 2, "cell": {"a": 6.974, "c": 6.092}, "sites": [["Yb", "4a", 0, 0.75, 0.125], ["P", "4b", 0, 0.25, 0.375], ["O", "16h", 0, 0.0763, 0.2164]], "relaxed_in": "BEEF-vdW", "starting_structure": "a measured one from the Crystallography Open Database"}, "notes_on_the_results": {"notes": ["The electrons did not reach self-consistency in VASP."]}, "run_times": {"this_calculation": ["VASP, BEEF-vdW forces in one displaced cell for Γ phonons, with its SCF unconverged (12 atoms, 576 k-points, spin-polarised): 2.6 h on 16 vCPUs (AMD EPYC)."]}}